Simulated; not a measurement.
{"formula": "LiInZrBr6", "space_group": "P-31c", "property": "spin–orbit splittings at the band edges", "method": {"name": "r²SCAN with spin–orbit coupling", "program": "dft", "known_error": "In our tests on 11 semiconductors with no atom heavier than tellurium, r²SCAN's split-off energies were typically 5% under the measured ones (in Carrier and Wei, arXiv:cond-mat/0403409), while its gaps are usually too narrow, and its spin splittings have had only one test against measurement (Sakano et al., arXiv:1205.3005)."}, "notes": ["The bands, and so the gap, were made self-consistent with spin–orbit coupling, with no atom moved.", "The crystal has an inversion, which with time reversal keeps every level twofold, so no band's spins are split.", "The remaining notes are on the crystal's structure and ground state.", "The gap of a halide in r²SCAN+rVV10 is typically 25 to 35% too narrow, by our tests."], "values": {"r²SCAN_gap_without_the_coupling_eV": 1.59, "r²SCAN_gap_with_the_coupling_eV": 1.57, "valence_top_at": "Γ", "conduction_bottom_at": "M", "valence_spin_splitting_meV": 0, "valence_spin_splitting_coefficient_α_eV_Å": 0, "conduction_spin_splitting_meV": 0, "conduction_spin_splitting_coefficient_α_eV_Å": 0}, "structure": {"cell": {"a": 6.94, "c": 13.577}, "sites": [["Li", "2c", "1/3", "2/3", 0.25], ["In", "2b", 0, 0, 0], ["Zr", "2d", "2/3", "1/3", 0.25], ["Br", "12i", 0.0082, 0.3777, 0.6368]], "relaxed_in": "r²SCAN+rVV10", "starting_structure": "a calculated one from the Alexandria database"}, "ground_state": {"method": "r²SCAN+rVV10", "program": "dft", "energy_above_hull_meV_per_atom": 36, "magnetic_order": "none"}, "notes_on_the_results": {"notes": ["Without the coupling, neither edge is a threefold level that lies clear of the other bands, so no split-off energy is given."]}, "run_times": {"this_property": ["r²SCAN single point, 2 runs (18 atoms): 17 s (75 k-points) and 19 s (32 k-points) on 4 vCPUs (Intel Xeon).", "r²SCAN single point with band energies (18 atoms, 32 k-points, bands at 29 k-points): 15 s on 16 vCPUs (Intel Xeon).", "r²SCAN single point with band energies (18 atoms, 32 k-points, bands at 9 k-points): 25 s on 4 vCPUs (Intel Xeon).", "r²SCAN+SOC single point with band energies (18 atoms, 32 k-points, with a search for the band edges over many further k-points): 20 s on 16 vCPUs (Intel Xeon).", "Together these used 13 vCPU-minutes."]}}